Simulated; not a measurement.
{"series": "OH, at the dangling bond that H114 leaves in a stack of HfO₂/SiO₂ on Si(001), and in stacks of the same bonding, by the channel's share of Ge", "what_changes": "the channel's share of Ge", "about": "These values are gathered from the members' own records, and the series may have further members that aren't given here. A pair of members is compared in the methods that have both. The methods disagree on it if two put it in opposite orders, each by more than any stated margin, and it's otherwise too close to tell if one is within that margin. Signs are counted likewise. A percentage is null where the mean size is within the margin. Agreement between methods doesn't show that they're right.", "quantities": [{"quantity": "the binding energy against the free atoms or radicals, in eV, with the Fermi level at mid-gap in the material that each member names", "methods_and_checks": [{"for": ["0%: a dangling bond on Si, backed by two Si and one O, with Si"], "about": "Plane-wave PAW DFT, with waves that fade out about a cutoff of 510 eV and end at 561, the one k-point (¼, ¼, ¼) and 0.01 eV of Gaussian smearing. The meta-GGA r²SCAN and the screened hybrid HSE06 each relaxed all the atoms, at a fixed lattice. The learned potential PET-MAD proposed the forms. Each defect is in its lowest held charge, and a group such as OH is whole unless a note says otherwise. A layer's band edges are calculated apart, in the same functional on a k-mesh, and lined up by the potential at its inner atoms. They are the bulk material's, and lack a thin layer's confinement, though a monolayer's are those of the lone sheet. A crystal's have r²SCAN's shift from spin–orbit coupling, which nothing else has, and a glass's lie in the tails of its bands. Against 10 measured activation energies of H₂'s reaction with dangling bonds and of the H's loss, with zero-point terms, HSE06 was 0.35 eV off on average (16% of their size). That missed our marks, but beat predicting no change between like cases. The others' mean misses were: HISS 0.36 eV (17%), r²SCAN 0.39 eV (18%). At the Si and Ge of a channel, its barriers counted from H₂ in the gas were on average 0.33 eV too low (21%), and its energies to free an H atom 0.48 eV too high (18%). Some of the measured barriers count from H₂ dissolved in the oxide, which could move that first error by 0.1 eV (6%) either way. Those are all in Si, SiGe, SiC or SiO₂, and no other material's, passivant's or step's energy was checked. r²SCAN's anharmonic X–H stretches were on average 2.6% from 12 measured ones, some of them on free surfaces. That failed our check, as it did no better between like cases than predicting no change. Against 10 measured levels of dangling bonds at Si and SiC under SiO₂, HSE06 was 0.58 eV off on average (28% of the gap). That failed our check, as it did no better between like cases than predicting no change. On Si its +1/0 levels were on average 0.31 eV too low (28%), and its 0/−1 levels 0.13 eV too high (12%). On SiC those of a C adatom over a second-layer C, which may not be the measured centre, were 2.01 eV too high (62%). Against 46 measured levels of main-group defects in bulk crystals, placed in the middle of such stacks' channels, HSE06 gave a value for 43, and was 0.13 eV off on average (7% of the gap). That missed our marks, but beat predicting no change between like cases. Against 24 measured levels of transition metals placed likewise, HSE06 was 0.18 eV off on average (13% of the gap). That passed our check. Against 9 measured levels in insulators, which are less surely assigned, HSE06 gave a value for 7, and was 0.54 eV off on average (8% of the insulator's calculated gap), mostly too low. That missed our marks, but beat predicting no change between like cases. Against 36 measured valence offsets at insulators, HSE06 was 0.73 eV off on average (36% of their size), mostly too low. That missed our marks, but beat predicting no change between like cases. HSE06's isotropic hyperfine couplings were a median of 22% from 9 measured ones. That missed our marks, but beat predicting no change between like cases. For HfO₂/SiO₂ on Si(001), the HSE06 barrier for holes from Si into amorphous SiO₂, as a mean over its interfaces, is 0.61 eV (14%) under the median of 4 laboratories' measurements. For HfO₂/SiO₂ on Si(001), the HSE06 barrier for holes from amorphous HfO₂ into amorphous SiO₂, as a mean over its interfaces, is 0.54 eV (53%) under the median of 2 laboratories' measurements. For HfO₂/SiO₂ on Si(001), the HSE06 barrier for electrons from the valence edge of Si into amorphous SiO₂, as a mean over its interfaces, is 0.63 eV (15%) under the median of 2 laboratories' measurements. "}, {"for": ["25%: a dangling bond on Si, backed by two Ge and one O, with Si₀.₇₅Ge₀.₂₅"], "about": "Plane-wave PAW DFT, with waves that fade out about a cutoff of 510 eV and end at 561, the one k-point (¼, ¼, ¼) and 0.01 eV of Gaussian smearing. The meta-GGA r²SCAN and the screened hybrid HSE06 each relaxed all the atoms, at a fixed lattice. The learned potential PET-MAD proposed the forms. Each defect is in its lowest held charge, and a group such as OH is whole unless a note says otherwise. A layer's band edges are calculated apart, in the same functional on a k-mesh, and lined up by the potential at its inner atoms. They are the bulk material's, and lack a thin layer's confinement, though a monolayer's are those of the lone sheet. A crystal's have r²SCAN's shift from spin–orbit coupling, which nothing else has, and a glass's lie in the tails of its bands. Against 10 measured activation energies of H₂'s reaction with dangling bonds and of the H's loss, with zero-point terms, HSE06 was 0.35 eV off on average (16% of their size). That missed our marks, but beat predicting no change between like cases. The others' mean misses were: HISS 0.36 eV (17%), r²SCAN 0.39 eV (18%). At the Si and Ge of a channel, its barriers counted from H₂ in the gas were on average 0.33 eV too low (21%), and its energies to free an H atom 0.48 eV too high (18%). Some of the measured barriers count from H₂ dissolved in the oxide, which could move that first error by 0.1 eV (6%) either way. Those are all in Si, SiGe, SiC or SiO₂, and no other material's, passivant's or step's energy was checked. r²SCAN's anharmonic X–H stretches were on average 2.6% from 12 measured ones, some of them on free surfaces. That failed our check, as it did no better between like cases than predicting no change. Against 10 measured levels of dangling bonds at Si and SiC under SiO₂, HSE06 was 0.58 eV off on average (28% of the gap). That failed our check, as it did no better between like cases than predicting no change. On Si its +1/0 levels were on average 0.31 eV too low (28%), and its 0/−1 levels 0.13 eV too high (12%). On SiC those of a C adatom over a second-layer C, which may not be the measured centre, were 2.01 eV too high (62%). Against 46 measured levels of main-group defects in bulk crystals, placed in the middle of such stacks' channels, HSE06 gave a value for 43, and was 0.13 eV off on average (7% of the gap). That missed our marks, but beat predicting no change between like cases. Against 24 measured levels of transition metals placed likewise, HSE06 was 0.18 eV off on average (13% of the gap). That passed our check. Against 9 measured levels in insulators, which are less surely assigned, HSE06 gave a value for 7, and was 0.54 eV off on average (8% of the insulator's calculated gap), mostly too low. That missed our marks, but beat predicting no change between like cases. Against 36 measured valence offsets at insulators, HSE06 was 0.73 eV off on average (36% of their size), mostly too low. That missed our marks, but beat predicting no change between like cases. HSE06's isotropic hyperfine couplings were a median of 22% from 9 measured ones. That missed our marks, but beat predicting no change between like cases. For HfO₂/SiO₂ on Si₀.₇₅Ge₀.₂₅(001), the HSE06 barrier for holes from amorphous HfO₂ into amorphous SiO₂, as a mean over its interfaces, is 0.54 eV (53%) under the median of 2 laboratories' measurements. "}, {"for": ["50%: a dangling bond on Si, backed by one Ge, one O and one Si, with Si₀.₅Ge₀.₅"], "about": "Plane-wave PAW DFT, with waves that fade out about a cutoff of 510 eV and end at 561, the one k-point (¼, ¼, ¼) and 0.01 eV of Gaussian smearing. The meta-GGA r²SCAN and the screened hybrid HSE06 each relaxed all the atoms, at a fixed lattice. The learned potential PET-MAD proposed the forms. Each defect is in its lowest held charge, and a group such as OH is whole unless a note says otherwise. A layer's band edges are calculated apart, in the same functional on a k-mesh, and lined up by the potential at its inner atoms. They are the bulk material's, and lack a thin layer's confinement, though a monolayer's are those of the lone sheet. A crystal's have r²SCAN's shift from spin–orbit coupling, which nothing else has, and a glass's lie in the tails of its bands. Against 10 measured activation energies of H₂'s reaction with dangling bonds and of the H's loss, with zero-point terms, HSE06 was 0.35 eV off on average (16% of their size). That missed our marks, but beat predicting no change between like cases. The others' mean misses were: HISS 0.36 eV (17%), r²SCAN 0.39 eV (18%). At the Si and Ge of a channel, its barriers counted from H₂ in the gas were on average 0.33 eV too low (21%), and its energies to free an H atom 0.48 eV too high (18%). Some of the measured barriers count from H₂ dissolved in the oxide, which could move that first error by 0.1 eV (6%) either way. Those are all in Si, SiGe, SiC or SiO₂, and no other material's, passivant's or step's energy was checked. r²SCAN's anharmonic X–H stretches were on average 2.6% from 12 measured ones, some of them on free surfaces. That failed our check, as it did no better between like cases than predicting no change. Against 10 measured levels of dangling bonds at Si and SiC under SiO₂, HSE06 was 0.58 eV off on average (28% of the gap). That failed our check, as it did no better between like cases than predicting no change. On Si its +1/0 levels were on average 0.31 eV too low (28%), and its 0/−1 levels 0.13 eV too high (12%). On SiC those of a C adatom over a second-layer C, which may not be the measured centre, were 2.01 eV too high (62%). Against 46 measured levels of main-group defects in bulk crystals, placed in the middle of such stacks' channels, HSE06 gave a value for 43, and was 0.13 eV off on average (7% of the gap). That missed our marks, but beat predicting no change between like cases. Against 24 measured levels of transition metals placed likewise, HSE06 was 0.18 eV off on average (13% of the gap). That passed our check. Against 9 measured levels in insulators, which are less surely assigned, HSE06 gave a value for 7, and was 0.54 eV off on average (8% of the insulator's calculated gap), mostly too low. That missed our marks, but beat predicting no change between like cases. Against 36 measured valence offsets at insulators, HSE06 was 0.73 eV off on average (36% of their size), mostly too low. That missed our marks, but beat predicting no change between like cases. HSE06's isotropic hyperfine couplings were a median of 22% from 9 measured ones. That missed our marks, but beat predicting no change between like cases. For HfO₂/SiO₂ on Si₀.₅Ge₀.₅(001), the HSE06 barrier for holes from amorphous HfO₂ into amorphous SiO₂, as a mean over its interfaces, is 0.54 eV (53%) under the median of 2 laboratories' measurements. For HfO₂/SiO₂ on Si₀.₅Ge₀.₅(001), the HSE06 barrier for electrons from Si₀.₅Ge₀.₅ into amorphous SiO₂, as a mean over its interfaces, is 0.75 eV (24%) under one laboratory's measurement. "}], "members": [{"member": "0%: a dangling bond on Si, backed by two Si and one O, with Si", "note": "The stack was built round an H atom at this site, so a larger passivant may have less room than one that was there as the insulator grew.", "HSE06": 5.17, "HISS": 5.26, "r²SCAN": 5.26}, {"member": "25%: a dangling bond on Si, backed by two Ge and one O, with Si₀.₇₅Ge₀.₂₅", "note": "The stack was built round an H atom at this site, so a larger passivant may have less room than one that was there as the insulator grew.", "HSE06": 5.2, "HISS": 5.29, "r²SCAN": 5.29}, {"member": "50%: a dangling bond on Si, backed by one Ge, one O and one Si, with Si₀.₅Ge₀.₅", "note": "The stack was built round an H atom at this site, so a larger passivant may have less room than one that was there as the insulator grew.", "HSE06": 5.17, "HISS": 5.27, "r²SCAN": 5.26}], "agreement": {"margin": 0.05, "all methods": {"on_each_member's_sign": {"agree": 3, "disagree": 0}, "on_each_pair's_order": {"agree": 0, "disagree": 0, "too_close_to_tell": 3}}, "HISS against HSE06": {"on_each_member's_sign": {"agree": 3, "disagree": 0}, "on_each_pair's_order": {"agree": 0, "disagree": 0, "too_close_to_tell": 3}, "mean_difference": 0.0933, "mean_absolute_difference_as_percent_of_the_mean_size": 1.8, "mean_absolute_difference_in_changes_between_members_as_percent_of_their_mean_size": null}, "r²SCAN against HSE06": {"on_each_member's_sign": {"agree": 3, "disagree": 0}, "on_each_pair's_order": {"agree": 0, "disagree": 0, "too_close_to_tell": 3}, "mean_difference": 0.09, "mean_absolute_difference_as_percent_of_the_mean_size": 1.7, "mean_absolute_difference_in_changes_between_members_as_percent_of_their_mean_size": null}}}, {"quantity": "the energy that passivation takes up, in eV, with atoms exchanged with their elements and the Fermi level at mid-gap in the material that each member names", "methods_and_checks": [{"for": ["0%: a dangling bond on Si, backed by two Si and one O, with Si"], "about": "Plane-wave PAW DFT, with waves that fade out about a cutoff of 510 eV and end at 561, the one k-point (¼, ¼, ¼) and 0.01 eV of Gaussian smearing. The meta-GGA r²SCAN and the screened hybrid HSE06 each relaxed all the atoms, at a fixed lattice. The learned potential PET-MAD proposed the forms. Each defect is in its lowest held charge, and a group such as OH is whole unless a note says otherwise. A layer's band edges are calculated apart, in the same functional on a k-mesh, and lined up by the potential at its inner atoms. They are the bulk material's, and lack a thin layer's confinement, though a monolayer's are those of the lone sheet. A crystal's have r²SCAN's shift from spin–orbit coupling, which nothing else has, and a glass's lie in the tails of its bands. Against 10 measured activation energies of H₂'s reaction with dangling bonds and of the H's loss, with zero-point terms, HSE06 was 0.35 eV off on average (16% of their size). That missed our marks, but beat predicting no change between like cases. The others' mean misses were: HISS 0.36 eV (17%), r²SCAN 0.39 eV (18%). At the Si and Ge of a channel, its barriers counted from H₂ in the gas were on average 0.33 eV too low (21%), and its energies to free an H atom 0.48 eV too high (18%). Some of the measured barriers count from H₂ dissolved in the oxide, which could move that first error by 0.1 eV (6%) either way. Those are all in Si, SiGe, SiC or SiO₂, and no other material's, passivant's or step's energy was checked. r²SCAN's anharmonic X–H stretches were on average 2.6% from 12 measured ones, some of them on free surfaces. That failed our check, as it did no better between like cases than predicting no change. Against 10 measured levels of dangling bonds at Si and SiC under SiO₂, HSE06 was 0.58 eV off on average (28% of the gap). That failed our check, as it did no better between like cases than predicting no change. On Si its +1/0 levels were on average 0.31 eV too low (28%), and its 0/−1 levels 0.13 eV too high (12%). On SiC those of a C adatom over a second-layer C, which may not be the measured centre, were 2.01 eV too high (62%). Against 46 measured levels of main-group defects in bulk crystals, placed in the middle of such stacks' channels, HSE06 gave a value for 43, and was 0.13 eV off on average (7% of the gap). That missed our marks, but beat predicting no change between like cases. Against 24 measured levels of transition metals placed likewise, HSE06 was 0.18 eV off on average (13% of the gap). That passed our check. Against 9 measured levels in insulators, which are less surely assigned, HSE06 gave a value for 7, and was 0.54 eV off on average (8% of the insulator's calculated gap), mostly too low. That missed our marks, but beat predicting no change between like cases. Against 36 measured valence offsets at insulators, HSE06 was 0.73 eV off on average (36% of their size), mostly too low. That missed our marks, but beat predicting no change between like cases. HSE06's isotropic hyperfine couplings were a median of 22% from 9 measured ones. That missed our marks, but beat predicting no change between like cases. For HfO₂/SiO₂ on Si(001), the HSE06 barrier for holes from Si into amorphous SiO₂, as a mean over its interfaces, is 0.61 eV (14%) under the median of 4 laboratories' measurements. For HfO₂/SiO₂ on Si(001), the HSE06 barrier for holes from amorphous HfO₂ into amorphous SiO₂, as a mean over its interfaces, is 0.54 eV (53%) under the median of 2 laboratories' measurements. For HfO₂/SiO₂ on Si(001), the HSE06 barrier for electrons from the valence edge of Si into amorphous SiO₂, as a mean over its interfaces, is 0.63 eV (15%) under the median of 2 laboratories' measurements. "}, {"for": ["25%: a dangling bond on Si, backed by two Ge and one O, with Si₀.₇₅Ge₀.₂₅"], "about": "Plane-wave PAW DFT, with waves that fade out about a cutoff of 510 eV and end at 561, the one k-point (¼, ¼, ¼) and 0.01 eV of Gaussian smearing. The meta-GGA r²SCAN and the screened hybrid HSE06 each relaxed all the atoms, at a fixed lattice. The learned potential PET-MAD proposed the forms. Each defect is in its lowest held charge, and a group such as OH is whole unless a note says otherwise. A layer's band edges are calculated apart, in the same functional on a k-mesh, and lined up by the potential at its inner atoms. They are the bulk material's, and lack a thin layer's confinement, though a monolayer's are those of the lone sheet. A crystal's have r²SCAN's shift from spin–orbit coupling, which nothing else has, and a glass's lie in the tails of its bands. Against 10 measured activation energies of H₂'s reaction with dangling bonds and of the H's loss, with zero-point terms, HSE06 was 0.35 eV off on average (16% of their size). That missed our marks, but beat predicting no change between like cases. The others' mean misses were: HISS 0.36 eV (17%), r²SCAN 0.39 eV (18%). At the Si and Ge of a channel, its barriers counted from H₂ in the gas were on average 0.33 eV too low (21%), and its energies to free an H atom 0.48 eV too high (18%). Some of the measured barriers count from H₂ dissolved in the oxide, which could move that first error by 0.1 eV (6%) either way. Those are all in Si, SiGe, SiC or SiO₂, and no other material's, passivant's or step's energy was checked. r²SCAN's anharmonic X–H stretches were on average 2.6% from 12 measured ones, some of them on free surfaces. That failed our check, as it did no better between like cases than predicting no change. Against 10 measured levels of dangling bonds at Si and SiC under SiO₂, HSE06 was 0.58 eV off on average (28% of the gap). That failed our check, as it did no better between like cases than predicting no change. On Si its +1/0 levels were on average 0.31 eV too low (28%), and its 0/−1 levels 0.13 eV too high (12%). On SiC those of a C adatom over a second-layer C, which may not be the measured centre, were 2.01 eV too high (62%). Against 46 measured levels of main-group defects in bulk crystals, placed in the middle of such stacks' channels, HSE06 gave a value for 43, and was 0.13 eV off on average (7% of the gap). That missed our marks, but beat predicting no change between like cases. Against 24 measured levels of transition metals placed likewise, HSE06 was 0.18 eV off on average (13% of the gap). That passed our check. Against 9 measured levels in insulators, which are less surely assigned, HSE06 gave a value for 7, and was 0.54 eV off on average (8% of the insulator's calculated gap), mostly too low. That missed our marks, but beat predicting no change between like cases. Against 36 measured valence offsets at insulators, HSE06 was 0.73 eV off on average (36% of their size), mostly too low. That missed our marks, but beat predicting no change between like cases. HSE06's isotropic hyperfine couplings were a median of 22% from 9 measured ones. That missed our marks, but beat predicting no change between like cases. For HfO₂/SiO₂ on Si₀.₇₅Ge₀.₂₅(001), the HSE06 barrier for holes from amorphous HfO₂ into amorphous SiO₂, as a mean over its interfaces, is 0.54 eV (53%) under the median of 2 laboratories' measurements. "}, {"for": ["50%: a dangling bond on Si, backed by one Ge, one O and one Si, with Si₀.₅Ge₀.₅"], "about": "Plane-wave PAW DFT, with waves that fade out about a cutoff of 510 eV and end at 561, the one k-point (¼, ¼, ¼) and 0.01 eV of Gaussian smearing. The meta-GGA r²SCAN and the screened hybrid HSE06 each relaxed all the atoms, at a fixed lattice. The learned potential PET-MAD proposed the forms. Each defect is in its lowest held charge, and a group such as OH is whole unless a note says otherwise. A layer's band edges are calculated apart, in the same functional on a k-mesh, and lined up by the potential at its inner atoms. They are the bulk material's, and lack a thin layer's confinement, though a monolayer's are those of the lone sheet. A crystal's have r²SCAN's shift from spin–orbit coupling, which nothing else has, and a glass's lie in the tails of its bands. Against 10 measured activation energies of H₂'s reaction with dangling bonds and of the H's loss, with zero-point terms, HSE06 was 0.35 eV off on average (16% of their size). That missed our marks, but beat predicting no change between like cases. The others' mean misses were: HISS 0.36 eV (17%), r²SCAN 0.39 eV (18%). At the Si and Ge of a channel, its barriers counted from H₂ in the gas were on average 0.33 eV too low (21%), and its energies to free an H atom 0.48 eV too high (18%). Some of the measured barriers count from H₂ dissolved in the oxide, which could move that first error by 0.1 eV (6%) either way. Those are all in Si, SiGe, SiC or SiO₂, and no other material's, passivant's or step's energy was checked. r²SCAN's anharmonic X–H stretches were on average 2.6% from 12 measured ones, some of them on free surfaces. That failed our check, as it did no better between like cases than predicting no change. Against 10 measured levels of dangling bonds at Si and SiC under SiO₂, HSE06 was 0.58 eV off on average (28% of the gap). That failed our check, as it did no better between like cases than predicting no change. On Si its +1/0 levels were on average 0.31 eV too low (28%), and its 0/−1 levels 0.13 eV too high (12%). On SiC those of a C adatom over a second-layer C, which may not be the measured centre, were 2.01 eV too high (62%). Against 46 measured levels of main-group defects in bulk crystals, placed in the middle of such stacks' channels, HSE06 gave a value for 43, and was 0.13 eV off on average (7% of the gap). That missed our marks, but beat predicting no change between like cases. Against 24 measured levels of transition metals placed likewise, HSE06 was 0.18 eV off on average (13% of the gap). That passed our check. Against 9 measured levels in insulators, which are less surely assigned, HSE06 gave a value for 7, and was 0.54 eV off on average (8% of the insulator's calculated gap), mostly too low. That missed our marks, but beat predicting no change between like cases. Against 36 measured valence offsets at insulators, HSE06 was 0.73 eV off on average (36% of their size), mostly too low. That missed our marks, but beat predicting no change between like cases. HSE06's isotropic hyperfine couplings were a median of 22% from 9 measured ones. That missed our marks, but beat predicting no change between like cases. For HfO₂/SiO₂ on Si₀.₅Ge₀.₅(001), the HSE06 barrier for holes from amorphous HfO₂ into amorphous SiO₂, as a mean over its interfaces, is 0.54 eV (53%) under the median of 2 laboratories' measurements. For HfO₂/SiO₂ on Si₀.₅Ge₀.₅(001), the HSE06 barrier for electrons from Si₀.₅Ge₀.₅ into amorphous SiO₂, as a mean over its interfaces, is 0.75 eV (24%) under one laboratory's measurement. "}], "members": [{"member": "0%: a dangling bond on Si, backed by two Si and one O, with Si", "note": "The stack was built round an H atom at this site, so a larger passivant may have less room than one that was there as the insulator grew.", "HSE06": -4.78, "HISS": -5.03, "r²SCAN": -4.81}, {"member": "25%: a dangling bond on Si, backed by two Ge and one O, with Si₀.₇₅Ge₀.₂₅", "note": "The stack was built round an H atom at this site, so a larger passivant may have less room than one that was there as the insulator grew.", "HSE06": -4.81, "HISS": -5.06, "r²SCAN": -4.84}, {"member": "50%: a dangling bond on Si, backed by one Ge, one O and one Si, with Si₀.₅Ge₀.₅", "note": "The stack was built round an H atom at this site, so a larger passivant may have less room than one that was there as the insulator grew.", "HSE06": -4.78, "HISS": -5.04, "r²SCAN": -4.81}], "agreement": {"margin": 0.05, "all methods": {"on_each_member's_sign": {"agree": 3, "disagree": 0}, "on_each_pair's_order": {"agree": 0, "disagree": 0, "too_close_to_tell": 3}}, "HISS against HSE06": {"on_each_member's_sign": {"agree": 3, "disagree": 0}, "on_each_pair's_order": {"agree": 0, "disagree": 0, "too_close_to_tell": 3}, "mean_difference": -0.253, "mean_absolute_difference_as_percent_of_the_mean_size": 5.3, "mean_absolute_difference_in_changes_between_members_as_percent_of_their_mean_size": null}, "r²SCAN against HSE06": {"on_each_member's_sign": {"agree": 3, "disagree": 0}, "on_each_pair's_order": {"agree": 0, "disagree": 0, "too_close_to_tell": 3}, "mean_difference": -0.03, "mean_absolute_difference_as_percent_of_the_mean_size": 0.6, "mean_absolute_difference_in_changes_between_members_as_percent_of_their_mean_size": null}}}]}